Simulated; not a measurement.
{"formula": "Sb5O7I", "space_group": "P2_1/c", "property": "relaxed structure and ground state", "method": {"name": "vdW-DF3-opt2", "program": "VASP 6.6.1", "in_general": "The crystal is relaxed with density functional theory in VASP, a plane-wave PAW code, using vdW-DF3-opt2, a nonlocal van der Waals functional, with spin. DFT starts from a learned potential's guess (PET-MAD or PET-OMat) where that lies near the starting structure, and from the starting structure too where the guess goes far. A few collinear magnetic orders are tried wherever a moment survives, and the relaxation keeps the starting symmetry unless such an order lowers it. All this is at 0 K, for perfectly ordered crystals, without zero-point energy, spin–orbit coupling or a Hubbard U. VASP gives the energies, forces and stresses, and our own optimiser moves the atoms and the cell, with the stress corrected for the finite cutoff.", "caveats": ["Spin–orbit coupling, which is left out, may narrow this gap. In our tests on 207 iodides, pooled over methods from PBE and r²SCAN to hybrids and G₀W₀, it took 0.2 eV off the gap in the median, and up to 0.5."]}, "structure": {"cell": {"a": 6.793, "b": 12.599, "c": 13.455, "beta": 121.31}, "sites": [["Sb", "4e", 0.0395, 0.2366, 0.0963], ["Sb", "4e", 0.3301, 0.2402, 0.4323], ["Sb", "4e", 0.3291, 0.546, 0.0823], ["Sb", "4e", 0.3267, 0.5427, 0.5702], ["Sb", "4e", 0.3406, 0.7437, 0.2555], ["O", "4e", 0.0122, 0.6085, 0.5011], ["O", "4e", 0.1045, 0.6704, 0.0455], ["O", "4e", 0.3382, 0.2474, 0.5867], ["O", "4e", 0.3868, 0.6692, 0.4926], ["O", "4e", 0.4542, 0.6264, 0.7169], ["O", "4e", 0.473, 0.6131, 0.0001], ["O", "4e", 0.4708, 0.1391, 0.2764], ["I", "4e", 0.039, 0.0053, 0.7442]], "relaxed_in": "vdW-DF3-opt2", "starting_structure": "a measured one from the Crystallography Open Database", "before_relaxation": {"space_group": "P2_1/c", "cell": {"a": 6.772, "b": 12.726, "c": 13.392, "beta": 120.1}, "sites": [["Sb", "4e", 0.0404, 0.2379, 0.0939], ["Sb", "4e", 0.3243, 0.2419, 0.4316], ["Sb", "4e", 0.3278, 0.5523, 0.0819], ["Sb", "4e", 0.3326, 0.5504, 0.5758], ["Sb", "4e", 0.3494, 0.7447, 0.2619], ["O", "4e", 0.0258, 0.6164, 0.5074], ["O", "4e", 0.0916, 0.6661, 0.0389], ["O", "4e", 0.3351, 0.2486, 0.5853], ["O", "4e", 0.4076, 0.6659, 0.4989], ["O", "4e", 0.4617, 0.6346, 0.7175], ["O", "4e", 0.4736, 0.62, 0.0048], ["O", "4e", 0.4847, 0.141, 0.2787], ["I", "4e", 0.0305, 0.0048, 0.746]]}}, "values": {"volume_Å3_per_atom": 18.92, "density_g_per_cm3": 5.72, "formation_energy_eV_per_atom": -1.313, "band_gap_eV": 2.45, "least_direct_gap_eV": 2.45, "magnetic_order": "none"}, "measured": ["Measured at an unlisted temperature: a = 6.772 Å, b = 12.726 Å, c = 13.392 Å and β = 120.10° (Krämer, Acta Crystallographica B 31, 234, 1975; COD 2106366). The relaxed volume is 1.5% smaller. In the measured cell, the relaxed fractional coordinates put every atom within 0.14 Å of its measured place."], "notes_on_the_results": {"notes": ["Relaxed Sb₅O₇I: space group P2_1/c, 52 atoms in the primitive cell, 18.92 Å³ per atom, 5.72 g/cm³", "Neighbours: Sb1 has 5 O (3 at 1.99 to 2.11 and 2 at 2.63 to 2.93 Å) [SbO₃ trigonal pyramid; 2 more O at 3.48 to 3.56 Å]. Sb2 has 3 O (1 at 1.98, 1 at 2.00 and 1 at 2.05 Å) [SbO₃ trigonal pyramid]. Sb3 has 3 O (1 at 2.00, 1 at 2.04 and 1 at 2.06 Å), 3 Sb (1 at 3.38, 1 at 3.44 and 1 at 3.65 Å) and 1 I at 3.67 Å [SbO₃I, all to one side, with angles of 74 to 165°; 4 more O at 2.93 to 3.72 Å]. Sb4 and Sb5 have 4 O (3 at 1.99 to 2.11 and 1 at 2.59 to 2.75 Å) [SbO₃ trigonal pyramid]. O1 and O4 have 3 Sb (2 at 1.99 to 2.06 and 1 at 2.63 to 2.75 Å, the nearest two 115 to 125° apart). O2 has 3 Sb (1 at 2.01, 1 at 2.06 and 1 at 2.59 Å, the nearest two 127° apart). O3 has 3 Sb (1 at 2.05 and 2 at 2.11 Å). O5 and O6 have 2 Sb at 1.98 to 2.00 Å (120 to 132° apart). O7 has 4 Sb (2 at 2.03 to 2.04 and 2 at 2.93 to 3.00 Å, the nearest two 112° apart). I has 4 O at 3.55 to 3.67 Å and 7 Sb at 3.67 to 3.91 Å. The shortest Sb–Sb distance is 3.37 Å.", "The strongest bonds, judged by their lengths, form layers, and the shortest contact between those is O–O at 2.74 Å.", "Formation energy: −1.313 eV per atom, from rhombohedral Sb (space group R-3m), O₂ molecules and solid I₂ (space group Cmce).", "Magnetism: no moments survive from a start with parallel spins.", "Band gap (vdW-DF3-opt2): 2.45 eV, direct, at Γ. Spin–orbit coupling, which is left out, may narrow this gap. In our tests on 207 iodides, pooled over methods from PBE and r²SCAN to hybrids and G₀W₀, it took 0.2 eV off the gap in the median, and up to 0.5."]}, "run_times": {"this_calculation": ["The learned potential PET-MAD, first guess at the structure, which DFT may not use (52 atoms): 21 s on 4 vCPUs (AMD EPYC).", "VASP, vdW-DF3-opt2 single point (52 atoms, 6 k-points, spin-polarised, light settings): 11 min on 32 vCPUs (AMD EPYC).", "The learned potential PET-OMat, finite-difference Hessian to precondition DFT's relaxation, 2 runs (52 atoms): 19 to 27 s each on 4 vCPUs (AMD EPYC).", "VASP, vdW-DF3-opt2 relaxation, 2 runs (52 atoms): 41 min (6 k-points, 10 steps) and 59 min (24 k-points, 5 steps) on 32 vCPUs.", "VASP, vdW-DF3-opt2 single point with band energies (52 atoms, 12 k-points, bands at 63 k-points): 69 min on 32 vCPUs (Intel Xeon).", "Together these used 96 vCPU-hours."]}}